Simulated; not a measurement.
{"formula": "TaPtGe", "space_group": "Pnma", "property": "Bader charges", "method": {"name": "r²SCAN, with Bader's analysis of the density", "program": "our DFT code", "known_error": "In our tests on over 100 crystals, our DFT code's and VASP's mean charges of an element differed by 0.01 e in the median, and by about 0.3 e at most, in perchlorates, where our DFT code's match a calculation with all the electrons."}, "notes": ["A Bader charge is not an oxidation state: in a salt it's usually smaller, and in an alloy it also counts how the atoms share the space.", "Our own script averages the atoms' charges, and gives any maximum of the density on a bond between two like atoms of a non-metal or metalloid to those atoms.", "Electrons between the atoms, as in an electride, count as an atom's unless the density has a maximum there.", "The values leave out spin–orbit coupling."], "structure": {"cell": {"a": 6.53, "b": 3.846, "c": 7.632}, "sites": [["Ta", "4c", 0.0232, 0.25, 0.1571], ["Pt", "4c", 0.1591, 0.25, 0.5731], ["Ge", "4c", 0.2755, 0.25, 0.8742]], "relaxed_in": "r²SCAN", "starting_structure": "a calculated one from the Alexandria database"}, "values": {"mean_charges_e": {"Ta": 1.25, "Pt": -1.14, "Ge": -0.12}, "mean_basin_volumes_Å3": {"Ta": 14.7, "Pt": 19.3, "Ge": 13.8}}, "ground_state": {"method": "r²SCAN", "program": "our DFT code", "energy_above_hull_meV_per_atom": 93, "magnetic_order": "none"}, "run_times": {"this_property": ["Our DFT code, r²SCAN single point with Bader charges (12 atoms, 480 k-points): 21 s on 16 vCPUs (Intel Xeon)."]}}